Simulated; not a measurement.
{"formula": "Cu3VS4", "space_group": "P-43m", "property": "the optical frequencies, with the atoms that move in each", "method": {"name": "lattice dynamics at Γ, starting from the crystal as relaxed in LDA", "program": "our DFT code", "run_in": "LDA", "as_run": ["Our DFT code calculated the vibrations at Γ by perturbation theory in LDA, for the relaxed crystal."], "in_general": "The harmonic frequencies at the zone centre of the primitive cell are calculated in the ground state's own method and magnetic order, for a metal or an insulator. They leave out the longitudinal shift, anharmonicity and the rest of the zone, so they can't show that a crystal is stable. Against 15 or more crystals' measurements, r²SCAN's and HSE06's highest frequency was typically 2 or 3% off, more if soft. Our DFT code gives the force constants, or VASP the forces on displaced atoms, from which our own scripts take them. The scripts impose the crystal's symmetry and the acoustic sum rule, and find the modes."}, "notes": ["Our DFT code calculated the vibrations at Γ by perturbation theory in LDA, for the relaxed crystal."], "structure": {"cell": {"a": 5.243}, "sites": [["Cu", "3c", 0, 0.5, 0.5], ["V", "1b", 0.5, 0.5, 0.5], ["S", "4e", 0.259, 0.259, 0.259]], "relaxed_in": "LDA", "starting_structure": "a measured one from the Crystallography Open Database"}, "values": {"lowest_optical_vibration_at_Γ_in_cm⁻¹": 99, "highest_vibration_at_Γ_without_the_longitudinal_shift_in_cm⁻¹": 460}, "notes_on_the_results": {"notes": ["Optical vibrations at Γ in cm⁻¹, each with the element that has the largest share of its kinetic energy: 99 (×3, 82% Cu), 174 (×3, 90% Cu), 228 (×3, 42% S), 295 (×3, 82% S), 311 (×3, 76% S), 327 (×2, 100% S), 396 (100% S), 460 (×3, 51% V). In a polar crystal these are the transverse frequencies.", "Each element's frequency in cm⁻¹, if one of its atoms moved in every primitive cell, all in step, with the other atoms held, as a root mean square over sites and directions: Cu 180, V 353 and S 312. The root mean square of all the frequencies at Γ, with the three acoustic ones as zero, is 276 cm⁻¹."]}, "run_times": {"this_calculation": ["Our DFT code, LDA DFPT Γ-point phonons with their ground state (8 atoms, 256 k-points): 27 s on 16 vCPUs (Intel Xeon)."]}}